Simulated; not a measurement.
{"material": "amorphous GeO₂", "defect": "P in place of Ge", "method": "These results are calculated by density functional theory, in the hybrid HSE06 unless a key names another functional. The film is modelled by 6 periodic cells, with no surface, which were chosen from 11 for a low energy and a wide gap. First the learned potential PET-MAD-S 1.6 quenched them from the melt at about 60 K/ps, with springs to keep hot anions from pairing. r²SCAN then aged each by keeping whichever of over 100 local disturbances lowered it, and r²SCAN+rVV10 relaxed it to zero stress. Plain r²SCAN then relaxed its atoms once more. Each site is a random Ge atom of a cell. The film only relaxes about the defect, and isn't melted or annealed with it, so an impurity that was there during growth may be bonded otherwise. Our plane-wave PAW DFT code relaxed each charge at fixed volume and spin, first in r²SCAN (500 eV) from distorted starts and from the neighbouring charges' structures, and then in HSE06 (450 eV) from the best of those, at the k-point (¼, ¼, ¼), with Γ too for the band edges. Spin–orbit coupling and zero-point motion are left out. Charged cells have Kumagai and Oba's correction, and vertical levels that of Gake et al., both in our own code, with the film's dielectric constants from perturbation theory in r²SCAN, at Γ in one to three of its cells.", "known_error": "In our tests, mostly on vacancies, H and main-group guests in oxides and nitrides, a site's thermodynamic level in HSE06 moved by 0.05 eV in VASP at the same structures (root mean square), by 0.2 in a cell four times as large, and by 0.2 with 60% more starts, which moved a mean of six sites by 0.1. Most hardly moved, and a few by 1 eV or more. Those starts moved HSE06's vertical levels by 0.4 eV, and formation energies in both HSE06 and r²SCAN by 0.2, apart from two sites in Si₃N₄. Where we compared them, HSE06's gaps of such cells lay from about 1.5 eV under measured ones (SiO₂ and AlN) to about 1 over (Nb₂O₅), so whether a level near an edge is in a real film's gap isn't settled.", "check_against_measurements": "In HSE06, eleven vertical levels in amorphous oxides were 0.9 eV from measured absorption, photoemission and detrapping energies (root mean square), which misses our bar of 0.6, though an absorption also has the attraction that these leave out. The error in a change was 1.2 eV, against 2.1 for predicting none. HSE06's thermodynamic levels in two silicate glasses failed against redox potentials in melts: under 80% of pairs were in order, and changes were worse than predicting none. A melt compensates each charge and these cells don't, and the errors follow the defect's charge, by about 1 eV for each unit.", "definitions": "A level is the Fermi level at which two relaxed charges are equal in energy, whatever barrier lies between them. A vertical level keeps the atoms of its first charge, and has no attraction between electron and hole. Each method's edges are its own highest filled and lowest empty levels of the same cell with nothing added. They can be tail states, and they and the film's own traps can lie on the miscoordinated atoms that a fast quench leaves. U is the level at which a charge gains an electron less that at which it loses one. It is given only at sites where every carrier is on or beside the defect, and the spin on the P changes in both steps with no bond between anions made or broken, so its mean needn't be the difference of the mean levels. A carrier counts as spread if under about half of it lies in a sphere of 15 atoms' volume. So small a cell can't hold a shallow, hydrogen-like state. A state with no unpaired electron is spin-restricted. Each method has its own state of each charge, which is the lowest that it found, except that one with a spread carrier has to be 0.7 eV lower to count, and one with a carrier trapped elsewhere 0.5 eV. Charges that weren't tried can be lower, as the film itself can trap further carriers. A bond is any contact within 0.45 Å of the covalent radii's sum that no third atom bridges at over 80°. Formation energies have the Fermi level at the method's own valence edge, and exchange atoms with black P and Ge. They leave out what the glass itself gained, where undoing the defect shows a gain. If the P held all the change, its formal valence would be the charge plus 4. An atom's spin or share is that in its Voronoi cell.", "charges_tried": ["+1", "0", "−1"], "site": "6 of 6", "place_angstrom": [6.08, 2.75, 1.65], "bonds_of_the_Ge_that_was_there_in_r2scan": "O at 1.74, O at 1.75, O at 1.75, O at 1.75 Å", "the_host_cells_atoms_by_number_of_bonds_in_r2scan": {"Ge": {"4": 36}, "O": {"2": 72}}, "structure_before_relaxing_made_from_the_r2scan_host": {"lattice_angstrom": [[12.216, -0.336, -0.375], [-0.352, 12.298, 0.174], [-0.378, 0.186, 11.481]], "positions_angstrom": {"Ge1": [4.86, 0.44, 0.19], "Ge2": [6.83, 8.52, 10.1], "Ge3": [-0.54, 3.35, 10.43], "Ge4": [0.73, 9.36, 10.86], "Ge5": [4.32, 2.21, 8.97], "Ge6": [9.07, 8.0, 1.31], "Ge7": [1.39, 0.42, 5.83], "Ge8": [5.92, 10.61, 8.27], "Ge9": [1.84, 3.31, 5.37], "Ge10": [2.24, 6.26, 4.77], "Ge11": [1.4, 2.48, 8.1], "Ge12": [11.34, 9.26, 7.46], "Ge13": [0.03, 0.58, 3.05], "Ge14": [2.13, 7.08, 8.0], "Ge15": [7.05, 9.04, 5.98], "Ge16": [1.27, 8.75, 3.51], "Ge17": [6.58, 1.39, 7.22], "Ge18": [10.29, 5.98, 3.48], "Ge19": [3.29, 4.46, 1.14], "Ge20": [4.14, 5.23, 9.86], "Ge21": [1.81, 9.72, 6.42], "Ge22": [4.03, 10.02, 10.54], "Ge23": [-0.35, 6.58, 10.3], "Ge24": [3.63, 7.49, 2.4], "Ge25": [1.88, 1.79, 1.03], "Ge26": [6.91, 4.95, 11.27], "Ge27": [7.38, 5.02, 2.96], "Ge28": [11.21, 3.07, 3.67], "Ge29": [9.01, 1.97, 5.55], "Ge30": [6.43, 7.96, 3.19], "Ge31": [9.42, 6.96, 6.29], "Ge32": [11.46, 10.01, 1.29], "Ge33": [9.22, 1.82, 8.48], "Ge34": [9.28, 11.52, 6.87], "Ge35": [8.71, 6.24, 9.04], "O36": [11.63, 1.87, 2.5], "O37": [2.03, 3.4, 1.7], "O38": [2.29, 3.55, 7.04], "O39": [2.88, 4.55, 10.86], "O40": [0.54, 10.41, 0.48], "O41": [0.18, 3.42, 8.85], "O42": [-0.02, 9.72, 9.33], "O43": [9.75, 2.62, 7.01], "O44": [10.88, 11.55, 1.84], "O45": [1.59, 0.6, 2.27], "O46": [3.52, 6.52, 8.88], "O47": [2.37, 8.69, 2.14], "O48": [0.56, 1.89, -0.12], "O49": [5.15, 1.23, 10.16], "O50": [9.58, 0.33, 5.34], "O51": [1.99, 6.26, 6.47], "O52": [7.41, 7.42, 8.84], "O53": [8.11, 7.6, -0.08], "O54": [2.33, 1.67, 4.97], "O55": [-0.35, 4.98, 11.04], "O56": [7.47, 2.04, 8.59], "O57": [10.27, 6.95, 2.03], "O58": [6.99, 3.31, 3.04], "O59": [6.51, 3.29, 11.62], "O60": [4.78, 3.91, 1.82], "O61": [9.41, 0.08, 8.22], "O62": [2.63, 1.84, 9.15], "O63": [5.15, 8.23, 2.01], "O64": [6.4, 11.95, 7.29], "O65": [4.89, 1.72, 7.39], "O66": [8.73, 5.37, 3.98], "O67": [9.08, 5.65, 7.42], "O68": [2.01, 11.43, 6.69], "O69": [8.31, 10.18, 6.35], "O70": [6.22, 6.23, 3.46], "O71": [10.04, 9.28, 0.63], "O72": [10.02, 8.15, 7.45], "O73": [4.78, 3.89, 8.95], "O74": [5.81, 9.23, 7.19], "O75": [5.75, 1.04, 1.59], "O76": [2.24, 9.49, 4.76], "O77": [9.56, 2.81, 4.15], "O78": [-0.15, 12.2, 4.83], "O79": [3.34, 1.26, 0.28], "O80": [10.88, 10.87, 7.05], "O81": [10.2, 6.75, 9.81], "O82": [3.65, 7.04, 4.11], "O83": [11.3, 4.65, 2.97], "O84": [0.3, 7.75, 11.42], "O85": [0.6, 6.76, 8.8], "O86": [2.43, 4.57, 4.33], "O87": [7.99, 8.47, 2.6], "O88": [8.1, 4.91, 10.01], "O89": [4.17, 11.19, 11.86], "O90": [10.01, 2.49, 9.87], "O91": [5.13, 8.65, 10.6], "O92": [2.62, 8.74, 7.64], "O93": [0.89, 7.09, 3.99], "O94": [7.26, 2.0, 5.72], "O95": [0.08, 3.34, 5.4], "O96": [2.45, 9.33, 10.61], "O97": [4.36, 10.87, 9.03], "O98": [10.63, 6.73, 5.05], "O99": [-0.19, 9.58, 3.14], "O100": [7.88, 5.41, 1.32], "O101": [7.87, 7.52, 5.71], "O102": [6.14, 9.1, 4.48], "O103": [7.12, 10.16, 9.5], "O104": [0.17, 9.12, 6.52], "O105": [5.48, 5.87, 10.8], "O106": [0.64, 1.18, 7.22], "O107": [3.06, 6.14, 1.46], "P108": [6.08, 2.75, 1.65]}}, "gap_in_hse06_ev": 5.16, "gap_in_r2scan_ev": 3.88, "levels": [{"charges": "+1/0", "above_valence_edge_in_hse06_ev": 4.46, "below_conduction_edge_in_hse06_ev": 0.7, "above_valence_edge_in_r2scan_ev": 3.51, "notes_on_hse06": ["Here the spin changes on the atoms beside the P, and hardly on the P itself."]}, {"charges": "0/−1", "above_valence_edge_in_hse06_ev": 4.02, "below_conduction_edge_in_hse06_ev": 1.14, "above_valence_edge_in_r2scan_ev": 3.14, "notes_on_hse06": ["Here a carrier lies mainly on the film's atoms beyond the defect's first neighbours at charge −1, in a trap that the film has anyway or that the defect made."]}, {"charges": "+1/−1", "above_valence_edge_in_hse06_ev": 4.24, "below_conduction_edge_in_hse06_ev": 0.92, "above_valence_edge_in_r2scan_ev": 3.33, "notes_on_hse06": ["Here a carrier lies mainly on the film's atoms beyond the defect's first neighbours at charge −1, in a trap that the film has anyway or that the defect made."]}], "vertical_levels": [{"from_charge": "0", "to_charge": "+1", "above_valence_edge_in_hse06_ev": 1.76, "below_conduction_edge_in_hse06_ev": 3.4}, {"from_charge": "0", "to_charge": "−1", "above_valence_edge_in_hse06_ev": 5.67, "below_conduction_edge_in_hse06_ev": -0.51, "notes_on_hse06": ["Here it lies within the conduction band."]}], "states_in_hse06": [{"charge": "+1", "unpaired_electrons": 0, "lowest_of_the_charges_tried_at_fermi_levels": "below 4.24 eV", "formation_energy_in_r2scan_ev": -4.05, "correction_included_in_hse06_ev": 0.24, "bonds_of_the_added_P": "O at 1.53, O at 1.53, O at 1.54, O at 1.55 Å", "unpaired_electrons_tried_in_either_method": [0], "starts": {"HSE06": 1, "r²SCAN": 7}, "largest_force_ev_per_angstrom": 0.044, "relaxed_positions_of_atoms_that_moved_over_0.15_angstrom": {"O49": [5.19, 1.42, 10.19], "O58": [6.84, 3.32, 2.83], "O59": [6.44, 3.41, 11.77], "O60": [4.78, 3.73, 1.66], "O75": [5.79, 1.38, 1.55], "O89": [4.37, 11.33, 11.9], "O96": [2.5, 9.52, 10.75], "O107": [3.24, 6.1, 1.45], "P108": [6.05, 2.89, 1.58]}}, {"charge": "0", "unpaired_electrons": 1, "carriers": "on or beside the defect", "formation_energy_in_r2scan_ev": -0.54, "bonds_of_the_added_P": "O at 1.48, O at 1.55, O at 1.56, O at 1.56 Å", "atoms_with_most_spin": [{"atom": "Ge27", "spin": 0.56, "from_the_added_atom_angstrom": 3.0, "bonds": "O at 1.76, O at 1.81, O at 1.82, O at 2.24 Å"}, {"atom": "O58", "spin": 0.13, "from_the_added_atom_angstrom": 1.5, "bonds": "P at 1.48, Ge at 2.24 Å"}], "unpaired_electrons_tried_in_either_method": [1], "starts": {"HSE06": 1, "r²SCAN": 12}, "largest_force_ev_per_angstrom": 0.041, "relaxed_positions_of_atoms_that_moved_over_0.15_angstrom": {"Ge1": [4.85, 0.5, 0.05], "Ge18": [10.0, 5.87, 3.54], "Ge19": [3.48, 4.38, 1.22], "Ge24": [3.82, 7.5, 2.55], "Ge27": [7.03, 5.11, 3.11], "Ge30": [6.52, 8.47, 3.14], "O46": [3.44, 6.61, 9.05], "O47": [2.36, 8.38, 2.14], "O49": [5.11, 1.31, 10.04], "O51": [2.15, 6.18, 6.56], "O57": [9.98, 7.03, 2.24], "O58": [7.1, 2.91, 2.7], "O59": [6.36, 3.32, 11.66], "O60": [4.86, 3.43, 1.79], "O63": [5.06, 8.67, 2.18], "O66": [8.49, 5.2, 4.08], "O69": [8.31, 10.15, 6.78], "O70": [6.36, 6.76, 3.4], "O71": [10.19, 9.18, 0.53], "O73": [4.67, 3.98, 8.88], "O75": [5.87, 1.14, 1.36], "O82": [3.74, 7.07, 4.26], "O83": [11.07, 4.65, 2.9], "O86": [2.58, 4.56, 4.36], "O87": [7.96, 9.04, 2.35], "O93": [0.95, 6.99, 4.12], "O95": [0.12, 3.39, 5.24], "O98": [10.5, 6.56, 5.09], "O100": [7.75, 5.37, 1.46], "O102": [6.4, 9.52, 4.53], "O107": [3.76, 6.01, 1.64], "P108": [6.19, 2.65, 1.55]}}, {"charge": "−1", "unpaired_electrons": 0, "carriers": "some trapped elsewhere in the film", "lowest_of_the_charges_tried_at_fermi_levels": "above 4.24 eV", "formation_energy_in_r2scan_ev": 2.6, "correction_included_in_hse06_ev": 0.4, "bonds_of_the_added_P": "O at 1.46, O at 1.57, O at 1.57, O at 1.57 Å", "trapped_pairs": [{"what": "a pair of electrons", "mainly_on": [{"atom": "Ge27", "share": 0.51, "from_the_added_atom_angstrom": 3.2, "bonds": "O at 1.82, O at 1.95, O at 2.08 Å"}]}], "unpaired_electrons_tried_in_either_method": [0, 2], "starts": {"HSE06": 2, "r²SCAN": 20}, "largest_force_ev_per_angstrom": 0.034, "relaxed_positions_of_atoms_that_moved_over_0.15_angstrom": {"Ge1": [4.79, 0.47, -0.02], "Ge5": [4.2, 2.31, 8.83], "Ge6": [9.07, 8.24, 1.31], "Ge10": [2.5, 6.21, 4.94], "Ge15": [7.19, 9.22, 6.05], "Ge16": [1.51, 8.49, 3.45], "Ge18": [9.84, 5.89, 3.52], "Ge19": [3.67, 4.36, 1.36], "Ge24": [4.26, 7.47, 2.73], "Ge25": [1.95, 1.92, 1.1], "Ge26": [6.93, 4.98, 11.48], "Ge27": [6.74, 5.14, 3.24], "Ge28": [11.11, 3.11, 3.54], "Ge30": [6.56, 8.87, 3.05], "Ge32": [11.68, 9.89, 1.25], "Ge34": [9.38, 11.58, 7.03], "O36": [11.42, 1.81, 2.42], "O37": [2.25, 3.47, 1.86], "O39": [3.05, 4.57, 11.11], "O40": [0.72, 10.42, 0.43], "O44": [11.0, 11.4, 1.82], "O46": [3.43, 6.64, 9.16], "O47": [2.63, 8.11, 2.2], "O48": [0.6, 2.06, 0.02], "O49": [5.04, 1.28, 9.97], "O51": [2.25, 6.13, 6.64], "O57": [9.93, 7.16, 2.33], "O58": [7.25, 2.58, 2.63], "O60": [4.92, 3.18, 1.81], "O61": [9.59, 0.15, 8.37], "O63": [4.98, 9.09, 2.34], "O65": [4.89, 1.87, 7.29], "O66": [8.3, 5.43, 4.12], "O67": [8.89, 5.65, 7.49], "O69": [8.32, 10.22, 6.92], "O70": [6.18, 7.14, 3.14], "O71": [10.31, 9.14, 0.5], "O73": [4.56, 4.0, 8.88], "O75": [5.94, 0.99, 1.21], "O82": [3.91, 7.08, 4.45], "O83": [10.91, 4.68, 2.81], "O86": [2.73, 4.53, 4.43], "O87": [8.01, 9.31, 2.2], "O88": [8.12, 4.93, 10.2], "O89": [4.03, 11.23, 11.74], "O91": [5.12, 8.65, 10.75], "O93": [1.09, 6.96, 4.22], "O95": [0.16, 3.45, 5.1], "O96": [2.44, 9.26, 10.46], "O98": [10.48, 6.48, 5.07], "O99": [0.08, 9.34, 2.98], "O100": [7.71, 5.33, 1.56], "O101": [7.89, 7.68, 5.71], "O102": [6.67, 9.82, 4.51], "O106": [0.53, 1.18, 7.12], "O107": [4.12, 5.93, 1.83], "P108": [6.29, 2.48, 1.52]}}]}